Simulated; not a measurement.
{"what": "Modifying a surface, as before an etch: added N, on bare Ru(0001)", "coverage": "6 N atoms in the cell, which is 7.9 per nm², or 1/2 for each (1×1) cell of the unreconstructed face", "series": "The coverage changes, through 1, 3, 4, 6, 9 and 12 in the cell.", "method": "Plane-wave PAW DFT in our DFT code, with a smooth cutoff centred on 570 eV, a shifted 4×4 mesh, a dipole correction, and Gaussian smearing of 0.2 eV, extrapolated to zero. Slabs and gases were relaxed in r²SCAN+rVV10. RPBE and rev-vdW-DF2 are single points on the r²SCAN+rVV10 structures and lattice, and of those only rev-vdW-DF2 has dispersion. The cell keeps the untreated lattice, so a modified layer can be strained. Energies have no zero-point, thermal or spin–orbit terms, and none is a barrier. Each slab's energy had a search for lower electronic states, spin-polarised ones included. Each gas is the lowest of a few shapes, in each functional's own lowest spin, which needn't be the measured ground state.", "starting_surface": "Ru₆₀, over 75.6 Å². The slab was cut from the bulk crystal, with 5 atomic layers. The lowest 2 are held at the bulk's places.", "search": "Basin hopping with short anneals, on the learned potentials PET-MAD-XS and PET-MAD-S (1.6), which have no spin, tried 11,132 structures, with the added atoms on the surface, in its bonds and beneath it. The lowest structures with other added elements were also tried here, first on a learned potential. The surface's own atoms could move, but none was added or lost. A structure didn't count if a molecule had come off, if two like added atoms had bonded, if one lay among the held atoms, or if it stood over 6 Å above the starting top. DFT calculated 16 of them and relaxed 4, with PET-MAD-S choosing the optimiser's steps. DFT ranked them without spin, apart from the few that had a search for lower states. The lowest in this cell needn't be the real surface's form, nor one that it can reach.", "known_errors": "This kind's check against measurements passed for structures, and missed for energies and levels. In r²SCAN+rVV10, 25 bond lengths of adatoms on metals, Si and Ge were off by a mean 1.3% (0.03 Å), and the commonest site was right in all 30 layers, though for I on Ni(100) the lowest structure was a rebuilt one, and not the measured overlayer. It overbound H, O, Cl and I on metals by a mean 12% of the bond to the free atom (0.41 eV in 14 cases, against a mark of 8%), and by 28% in the four with a halogen. On those 14, rev-vdW-DF2 erred by 12% and RPBE by 5%. They take the lowest calculated coverage, which can be below the measured one. In r²SCAN+rVV10, eight changes of a work function, ionisation energy or electron affinity were off by a mean 38% (0.51 eV, against a mark of 25%), and 11 of 12 measured signs were right. The largest error was 87% (2.6 eV), for O on diamond, where the search found a rebuilt layer that the real surface needn't have. Against nine measured enthalpies of reactions among main-group gases, the bare electronic energies were off by a mean 2% (0.16 eV) in r²SCAN+rVV10, 8% in RPBE, 5% in rev-vdW-DF2 and 2% in HSE06. Against four of tungsten's fluorides, which also lack spin–orbit coupling, r²SCAN+rVV10 overbound by a mean 7% (0.9 eV). Removal energies haven't been checked against measurements, and aren't etch rates. They can jump by several eV between coverages, with how well the hole heals. Of about 1,600 whose remaining atoms another calculation also reached, a fifth were over 10% lower with the rest in its lowest known form. RPBE's removal energies can be far below the others'. In one test each on Si, TiN and HfO₂, relaxing the slabs in RPBE at its own volume raised them by 1, 5 and 19% (up to 0.65 eV), which closed under a fifth of that difference. A second search, twice as hard and from another seed, ended over 0.05 eV a cell above or below the first in 3 of 78 plain overlayers, and in 33 of 76 rebuilt layers. Those 33 differed by a median 3% of the mean reaction energy (0.04 eV), and four by over 10%. On the same structures and one k-point, VASP differed from our DFT code by a mean 0.7% in both 173 reaction energies (0.01 eV) and 100 removal energies (0.03 eV). We relaxed two coverages of N on this face again in r²SCAN+rVV10, on a slab with two more free layers. That raised their mean energies from N₂ by 7 and 18% (0.10 and 0.03 eV), and moved their changes of the work function by under 10%.", "lowest_structure_in_r²SCAN+rVV10": "The added atoms lie on the surface, and break none of its back bonds.", "reaction_energies_eV (negative is downhill)": [{"reaction": "1/2 N₂(g) → N(surface)", "mean_from_the_starting_surface": {"r²SCAN+rVV10": -0.78, "RPBE": -0.21, "rev-vdW-DF2": -0.68}, "methods_on_its_sign": "they agree", "mean_from_4_to_6_in_the_cell": {"r²SCAN+rVV10": -0.23, "RPBE": 0.28, "rev-vdW-DF2": -0.18}}, {"reaction": "N(g) → N(surface)", "mean_from_the_starting_surface": {"r²SCAN+rVV10": -5.58, "RPBE": -5.27, "rev-vdW-DF2": -5.84}, "methods_on_its_sign": "they agree"}, {"reaction": "NH₃(g) → N(surface) + 3/2 H₂(g)", "mean_from_the_starting_surface": {"r²SCAN+rVV10": 0.21, "RPBE": 0.59, "rev-vdW-DF2": 0.16}, "methods_on_its_sign": "they agree"}], "taking_off_an_atom": {"about": "The energy to take one atom of the surface into the gas, alone or with ligands from within 5 Å. PET-MAD-S ranked up to 12 unlike atoms that have enough within that reach, mostly with only their own and the nearest others, and DFT relaxed what the easiest of those left behind. That had no further search, so each value is an upper bound on its reaction's energy in this cell. A lone atom was taken from a modified site. Bonds and moves are net changes, since a like atom can drop into the hole. Only these products were tried.", "from_this_surface": [{"leaves_as": "Ru(g)", "its_unpaired_electrons_in_r²SCAN+rVV10": 4, "energy_eV": {"r²SCAN+rVV10": 8.7, "RPBE": 7.59, "rev-vdW-DF2": 9.05}, "methods_on_the_sign": "they agree", "bonds_cut": {"Ru–Ru": 9, "Ru–N": 1}, "atoms_tried": 3, "largest_move_of_the_rest_Å": 0.18}], "from_the_starting_surface": [{"leaves_as": "Ru(g)", "its_unpaired_electrons_in_r²SCAN+rVV10": 4, "energy_eV": {"r²SCAN+rVV10": 8.33, "RPBE": 7.4, "rev-vdW-DF2": 8.71}, "methods_on_the_sign": "they agree", "bonds_cut": {"Ru–Ru": 9}, "atoms_tried": 1, "largest_move_of_the_rest_Å": 0.05}]}, "the_modified_layer": {"about": "All in r²SCAN+rVV10, as means over each group. For the surface's own atoms, two numbers are the values before and after the modification. Bonds are judged by distance. A back bond joins two of the starting surface's atoms, other than H and terminal groups, and counts as broken once it's 25% longer or another atom has gone into it. ICOHP (more negative for a stronger covalent bond, and not a bond energy) and the bond order ICOBI come from our DFT code's own, still provisional projection, and compare only between bonds of the same elements. Bader's charges are left out where their basins are in doubt. Löwdin's depend on the projection, and show only trends.", "added_atoms": [{"atoms": "6 N, bonded to 3 Ru, in an hcp hollow", "height_over_those_Å": 1.09, "Bader_charge_e": -0.82, "Löwdin_charge_e": -0.55, "N–Ru": {"length_Å": 1.919, "range_Å": [1.87, 1.96], "ICOHP_eV": -4.98, "ICOBI": 0.75}}], "lowest_and_highest_added_atom_over_the_starting_top_Å": [1.18, 1.18], "mean_distance_to_the_nearest_like_added_atom_Å": {"N": 2.8}, "the_surface's_atoms": [{"atoms": "6 Ru, bonded to 1 N of the added atoms", "rise_Å": 0.04, "Bader_charge_e": [-0.06, 0.3], "change_of_Löwdin_charge_e": 0.25, "back_bonds_an_atom": {"before": 9.0, "kept": 9.0}, "kept_back_bonds": {"to": "Ru", "length_Å": [2.656, 2.658], "ICOHP_eV": [-1.57, -1.4], "ICOBI": [0.358, 0.296]}}, {"atoms": "6 Ru, bonded to 2 N of the added atoms", "rise_Å": 0.12, "Bader_charge_e": [-0.06, 0.49], "change_of_Löwdin_charge_e": 0.38, "back_bonds_an_atom": {"before": 9.0, "kept": 9.0}, "kept_back_bonds": {"to": "Ru", "length_Å": [2.656, 2.699], "ICOHP_eV": [-1.57, -1.22], "ICOBI": [0.358, 0.262]}}], "broken_back_bonds_in_the_cell": 0}, "levels_eV": {"work_function_before_and_after": {"r²SCAN+rVV10": [5.08, 6.02], "RPBE": [4.8, 5.71], "rev-vdW-DF2": [5.23, 6.11]}, "its_change": {"r²SCAN+rVV10": 0.94, "RPBE": 0.91, "rev-vdW-DF2": 0.88}}, "other_structures": {"others_that_r²SCAN+rVV10_relaxed_to_within_0.01_to_0.2_eV_a_cell": 0, "some_with_other_sites_or_bonds (which needn't be the next lowest)": [{"r²SCAN+rVV10_energy_above_this_one_eV_a_cell": 0.69, "added_atoms": "6 N bonded to 3 Ru. Broken bonds of the surface's own: 21. New ones: 21."}]}, "structure": {"about": "Relaxed in r²SCAN+rVV10, in Cartesian Å, and without its 36 deepest atoms.", "cell": [[9.343, 0.0, 0.0], [-4.671, 8.091, 0.0], [0.0, 0.0, 28.0]], "added": ["N 3.79 1.43 11.62", "N -0.66 1.40 11.62", "N 6.21 2.83 11.62", "N 4.02 6.69 11.62", "N 1.54 5.26 11.62", "N -0.88 6.66 11.62"], "others": ["Ru 0.77 6.73 10.58", "Ru 5.44 1.37 10.58", "Ru 3.13 8.09 10.58", "Ru -1.53 2.74 10.54", "Ru 3.07 0.00 10.54", "Ru 3.14 5.35 10.54", "Ru -1.61 5.37 10.48", "Ru 0.79 3.99 10.48", "Ru 0.82 1.38 10.48", "Ru 5.46 4.10 10.48", "Ru -3.85 6.71 10.48", "Ru 3.06 2.72 10.48", "Ru 1.56 8.09 8.48", "Ru 1.56 0.00 8.41", "Ru 3.89 4.05 8.41", "Ru -0.78 4.04 8.41", "Ru -0.78 6.75 8.38", "Ru 6.24 2.70 8.38", "Ru 1.57 5.40 8.38", "Ru 8.56 1.36 8.38", "Ru 3.89 1.34 8.38", "Ru 3.89 6.74 8.38", "Ru 1.56 2.70 8.36", "Ru -3.11 5.39 8.36"]}, "second_search": {"method": "A random sample of series was searched again, twice as hard and from another seed, with the same DFT. The rest of this record is the first search's.", "lowest_structure_in_r²SCAN+rVV10": "The added atoms lie on the surface, and break none of its back bonds.", "mean_energy_of 1/2 N₂(g) → N(surface), eV": {"r²SCAN+rVV10": -0.78, "RPBE": -0.21, "rev-vdW-DF2": -0.68}, "change_of_the_work_function_eV": {"r²SCAN+rVV10": 0.94, "RPBE": 0.91, "rev-vdW-DF2": 0.88}}, "run_times": ["r²SCAN+rVV10 relaxation of the starting surface in our DFT code, with other functionals' single points (60 atoms): 1,466 s on 16 vCPUs (AMD EPYC).", "r²SCAN+rVV10 relaxations of a gas in our DFT code, with other functionals' single points, 5 runs (1 to 4 atoms): 29 to 407 s each on 8 vCPUs (AMD EPYC, Intel Xeon).", "relaxations with the treatment undone, on the learned potential PET-MAD-S (1.6): 31 s on 32 vCPUs (Intel Xeon).", "r²SCAN+rVV10 relaxations of the surfaces that products leave behind, in our DFT code, with other functionals' single points, 2 runs (59 to 65 atoms): 719 to 1,234 s each on 32 vCPUs (AMD EPYC).", "basin hopping on the learned potentials PET-MAD-XS and PET-MAD-S (1.6), 4 runs (66 atoms): 537 to 2,040 s each on 16 vCPUs (AMD EPYC, Intel Xeon).", "r²SCAN+rVV10 relaxations of a coverage's candidates in our DFT code, with other functionals' single points, 2 runs (66 atoms): 2,532 to 4,364 s each on 32 vCPUs (AMD EPYC).", "relaxations with a learned potential, and not DFT (66 atoms): 1 s on one shared H100."]}